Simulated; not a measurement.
{"formula": "C15H9Br3N2O4S", "space_group": "P-1", "property": "electric field gradients and quadrupole couplings", "method": {"name": "r²SCAN+rVV10", "program": "dft", "known_error": "In our tests on 74 crystals, 83 quadrupole couplings of various elements lay typically 10% from the measured ones, and within 25% four times in five, though small ones can be far off."}, "notes": ["The gradients are for atoms at rest. Vzz is the tensor's principal value of largest size. A coupling is the size of eQVzz/h, for the isotope's tabulated quadrupole moment Q (Stone, IAEA, INDC(NDS)-0833, 2021). A site's number counts its element's sites in the structure's order.", "Our tests had no ²H, and no ¹⁴N in a molecule. Where water or a CH₃, NH₃ or NH₄ group turns, a measured coupling is an average, and can be far smaller.", "The remaining notes are on the crystal's structure and ground state.", "In a crystal of molecules, the gap in r²SCAN+rVV10 was typically 35 to 45% narrower than by G₀W₀ in our tests."], "caution": "Some of these results are doubtful; see the notes after them.", "values": {"sites": {"C1": {"Vzz_1e21_V_per_m2": -1.6, "asymmetry": 0.55}, "C2": {"Vzz_1e21_V_per_m2": 2.29, "asymmetry": 0.43}, "C3": {"Vzz_1e21_V_per_m2": 2.97, "asymmetry": 0.71}, "C4": {"Vzz_1e21_V_per_m2": -2.95, "asymmetry": 0.81}, "C5": {"Vzz_1e21_V_per_m2": 2.65, "asymmetry": 0.28}, "C6": {"Vzz_1e21_V_per_m2": -3.22, "asymmetry": 0.6}, "C7": {"Vzz_1e21_V_per_m2": -2.95, "asymmetry": 0.78}, "C8": {"Vzz_1e21_V_per_m2": -3.23, "asymmetry": 0.48}, "C9": {"Vzz_1e21_V_per_m2": 2.09, "asymmetry": 0.28}, "C10": {"Vzz_1e21_V_per_m2": 2.06, "asymmetry": 0.49}, "C11": {"Vzz_1e21_V_per_m2": -2.06, "asymmetry": 0.32}, "C12": {"Vzz_1e21_V_per_m2": 3.22, "asymmetry": 0.21}, "C13": {"Vzz_1e21_V_per_m2": 3.11, "asymmetry": 0.21}, "C14": {"Vzz_1e21_V_per_m2": 3.32, "asymmetry": 0.03}, "C15": {"Vzz_1e21_V_per_m2": 3.26, "asymmetry": 0.09}, "H1": {"Vzz_1e21_V_per_m2": 3.2, "asymmetry": 0.19, "isotope": "2H", "quadrupole_coupling_size_MHz": 0.221, "highest_NQR_line_MHz": 0.176}, "H2": {"Vzz_1e21_V_per_m2": 3.39, "asymmetry": 0.2, "isotope": "2H", "quadrupole_coupling_size_MHz": 0.234, "highest_NQR_line_MHz": 0.187}, "H3": {"Vzz_1e21_V_per_m2": 2.84, "asymmetry": 0.08, "isotope": "2H", "quadrupole_coupling_size_MHz": 0.196, "highest_NQR_line_MHz": 0.151}, "H4": {"Vzz_1e21_V_per_m2": 2.48, "asymmetry": 0.19, "isotope": "2H", "quadrupole_coupling_size_MHz": 0.172, "highest_NQR_line_MHz": 0.137}, "H5": {"Vzz_1e21_V_per_m2": 2.81, "asymmetry": 0.04, "isotope": "2H", "quadrupole_coupling_size_MHz": 0.194, "highest_NQR_line_MHz": 0.148}, "H6": {"Vzz_1e21_V_per_m2": 2.87, "asymmetry": 0.08, "isotope": "2H", "quadrupole_coupling_size_MHz": 0.198, "highest_NQR_line_MHz": 0.153}, "H7": {"Vzz_1e21_V_per_m2": 2.85, "asymmetry": 0.07, "isotope": "2H", "quadrupole_coupling_size_MHz": 0.197, "highest_NQR_line_MHz": 0.151}, "H8": {"Vzz_1e21_V_per_m2": 2.86, "asymmetry": 0.05, "isotope": "2H", "quadrupole_coupling_size_MHz": 0.198, "highest_NQR_line_MHz": 0.151}, "H9": {"Vzz_1e21_V_per_m2": 2.86, "asymmetry": 0.06, "isotope": "2H", "quadrupole_coupling_size_MHz": 0.198, "highest_NQR_line_MHz": 0.151}, "O1": {"Vzz_1e21_V_per_m2": -12.6, "asymmetry": 0.58, "isotope": "17O", "quadrupole_coupling_size_MHz": 7.81, "highest_NQR_line_MHz": 2.22}, "O2": {"Vzz_1e21_V_per_m2": 13.5, "asymmetry": 0.47, "isotope": "17O", "quadrupole_coupling_size_MHz": 8.36, "highest_NQR_line_MHz": 2.41}, "O3": {"Vzz_1e21_V_per_m2": 12.2, "asymmetry": 0.06, "isotope": "17O", "quadrupole_coupling_size_MHz": 7.55, "highest_NQR_line_MHz": 2.26}, "O4": {"Vzz_1e21_V_per_m2": 11.1, "asymmetry": 0.13, "isotope": "17O", "quadrupole_coupling_size_MHz": 6.89, "highest_NQR_line_MHz": 2.06}, "N1": {"Vzz_1e21_V_per_m2": -8.54, "asymmetry": 0.35, "isotope": "14N", "quadrupole_coupling_size_MHz": 4.22, "highest_NQR_line_MHz": 3.54}, "N2": {"Vzz_1e21_V_per_m2": -10.3, "asymmetry": 0.25, "isotope": "14N", "quadrupole_coupling_size_MHz": 5.09, "highest_NQR_line_MHz": 4.14}, "S": {"Vzz_1e21_V_per_m2": 3.79, "asymmetry": 0.1, "isotope": "33S", "quadrupole_coupling_size_MHz": 6.35, "highest_NQR_line_MHz": 3.18}, "Br1": {"Vzz_1e21_V_per_m2": 76.6, "asymmetry": 0.13, "Vzz_axis": "towards a neighbouring C", "isotope": "79Br", "quadrupole_coupling_size_MHz": 572, "highest_NQR_line_MHz": 287}, "Br2": {"Vzz_1e21_V_per_m2": 78.1, "asymmetry": 0.13, "Vzz_axis": "towards a neighbouring C", "isotope": "79Br", "quadrupole_coupling_size_MHz": 583, "highest_NQR_line_MHz": 292}, "Br3": {"Vzz_1e21_V_per_m2": 77.4, "asymmetry": 0.1, "Vzz_axis": "towards a neighbouring C", "isotope": "79Br", "quadrupole_coupling_size_MHz": 578, "highest_NQR_line_MHz": 289}}}, "structure": {"cell": {"a": 7.205, "b": 8.701, "c": 12.908, "alpha": 82.31, "beta": 85.84, "gamma": 89.89}, "sites": [["C", "2i", 0.0166, 0.2267, 0.3934], ["C", "2i", 0.0353, 0.7271, 0.4241], ["C", "2i", 0.0726, 0.6345, 0.7747], ["C", "2i", 0.0889, 0.7125, 0.5261], ["C", "2i", 0.1211, 0.659, 0.8787], ["C", "2i", 0.1222, 0.1877, 0.5994], ["C", "2i", 0.1771, 0.1446, 0.4219], ["C", "2i", 0.1955, 0.5403, 0.9434], ["C", "2i", 0.23, 0.122, 0.5238], ["C", "2i", 0.2734, 0.5643, 0.0414], ["C", "2i", 0.3049, 0.7147, 0.0654], ["C", "2i", 0.325, 0.4387, 0.1124], ["C", "2i", 0.3769, 0.7401, 0.1582], ["C", "2i", 0.3982, 0.4637, 0.2053], ["C", "2i", 0.4213, 0.6134, 0.2292], ["H", "2i", -0.0253, 0.837, 0.9432], ["H", "2i", 0.0342, 0.8657, 0.7418], ["H", "2i", 0.118, 0.678, 0.3636], ["H", "2i", 0.1499, 0.402, 0.8491], ["H", "2i", 0.3107, 0.3217, 0.0936], ["H", "2i", 0.3519, 0.0548, 0.5438], ["H", "2i", 0.4022, 0.8579, 0.1721], ["H", "2i", 0.4396, 0.3651, 0.2588], ["H", "2i", 0.4793, 0.6318, 0.3018], ["O", "2i", 0.067, 0.5028, 0.7476], ["O", "2i", 0.205, 0.3969, 0.9189], ["O", "2i", 0.2089, 0.0063, 0.0145], ["O", "2i", 0.435, 0.886, 0.8962], ["N", "2i", 0.0373, 0.7659, 0.7091], ["N", "2i", 0.1006, 0.8104, 0.9083], ["S", "2i", 0.2726, 0.8725, 0.9684], ["Br", "2i", 0.1845, 0.1451, 0.7401], ["Br", "2i", 0.3257, 0.6248, 0.5484], ["Br", "2i", 0.3281, 0.0587, 0.3186]], "relaxed_in": "r²SCAN+rVV10", "starting_structure": "a measured one from the Crystallography Open Database"}, "ground_state": {"method": "r²SCAN+rVV10", "program": "dft", "energy_above_hull_meV_per_atom": 306, "magnetic_order": "none"}, "notes_on_the_results": {"notes": ["By Löwdin's projections, Br1's p orbital along the axis of Vzz holds 1.18 electrons, and the two across it 1.93 each on average; Br2's p orbital along the axis of Vzz holds 1.18 electrons, and the two across it 1.94 each on average; Br3's p orbital along the axis of Vzz holds 1.17 electrons, and the two across it 1.93 each on average. These counts move charge from anions to cations, so they compare only between sites with like neighbours, and to about 0.03 electron. In our tests such counts followed large changes of a gradient, but not always those of about 10%.", "Where the asymmetry is near 1, Vzz's sign and axis say little.", "The remaining notes are on the crystal's structure and ground state.", "Its volume ends 6% smaller than in the measured structure from which it began. The calculation leaves out thermal and zero-point expansion."]}, "run_times": {"this_property": ["r²SCAN+rVV10 single point with electric field gradients (68 atoms, 60 k-points): 65 s on 16 vCPUs (Intel Xeon).", "r²SCAN+rVV10 single point (68 atoms, 60 k-points): 90 s on 16 vCPUs (Intel Xeon).", "Together these used 41 vCPU-minutes."]}}